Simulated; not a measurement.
{"formula": "NbO(PO4)", "space_group": "P4/n", "property": "refractive index and optical absorption", "method": {"name": "r²SCAN by independent particles, moved to HSE06's gap, without excitons, local fields, phonons or spin–orbit coupling", "program": "dft", "known_error": "In our tests on 54 crystals with direct gaps over 1.2 eV, it missed the refractive index measured below the gap by 3% on average, while Abbe numbers were about a quarter too high, and absorption near the edge was often only half the measured."}, "notes": ["The onsets share the error of HSE06's gap. In our tests on 35 oxides of early transition metals to which it gave over 4 eV, HSE06's gap was always wider than the measured one, mostly an edge of absorption, by 1.0 eV on average.", "Coordinates of k are in the reciprocal axes of the conventional cell.", "The remaining notes are on the crystal's structure and ground state.", "In a wide-gap oxide of Ti, V, Nb, Ta, Mo or W, the gap in r²SCAN is typically 0 to 15% below the measured edge of absorption, by our tests."], "structure": {"origin_choice": 2, "cell": {"a": 6.419, "c": 4.103}, "sites": [["Nb", "2c", 0.25, 0.25, 0.2813], ["P", "2a", 0.25, 0.75, 0], ["O", "2c", 0.25, 0.25, 0.7098], ["O", "8g", 0.0561, 0.7302, 0.786]], "relaxed_in": "r²SCAN", "starting_structure": "a measured one from the Crystallography Open Database"}, "values": {"refractive_index_at_long_wavelengths": 1.93, "electronic_permittivity": 3.71, "refractive_index_at_589_nm": 1.97, "refractive_index_at_589_nm_by_polarisation": {"across c": 1.93, "along c": 2.03}, "birefringence_at_long_wavelengths": 0.096, "birefringence_at_589_nm": 0.099, "abbe_number": 32, "onset_of_direct_absorption_at_1_per_μm_eV": 5.22, "onset_above_band_gap_eV": 0.25, "onset_of_direct_absorption_at_10_per_μm_eV": 5.33, "direct_absorption_at_589_nm_per_μm": 0, "efficiency_of_an_ideal_solar_cell_0.5_μm_thick_by_direct_absorption_percent": 0.0}, "ground_state": {"method": "r²SCAN", "program": "dft", "energy_above_hull_meV_per_atom": 0, "magnetic_order": "none"}, "notes_on_the_results": {"notes": ["Every transition is moved up by 1.17 eV, which makes the least direct gap 5.20 eV, as in HSE06. The band gap in HSE06 is 4.97 eV, and without phonons nothing is absorbed between the two.", "The transition across r²SCAN's least direct gap, at a point near k = (0.29, 0.01, 0.5), is weak: its Kane energy 2|p|²/m is 0.06 eV, as a mean over polarisations (0.01 across c and 0.14 along c). That is summed over the 2 transitions within about 0.03 eV of the lowest. The first transition at that point whose mean Kane energy is 1 eV or more lies 1.88 eV higher.", "The polarisations' onsets lie close together: their spread, from where one reaches 1 per μm to where all do, is 0.01 eV.", "Up to 12 eV, the mean ε₂, smoothed, has peaks of 3.8 at 5.9 eV, 8.1 at 6.9 eV and 2.9 at 9.0 eV."]}, "run_times": {"this_property": ["HSE06 single point with band energies (14 atoms, 45 k-points, bands at 7 k-points): 16 s on 16 vCPUs (AMD EPYC).", "r²SCAN single point with independent-particle optics, 2 runs (14 atoms, 90 k-points): 9 s (1 k-point for the optics, 34 empty bands) and 2.5 min (49 empty bands) on 4 vCPUs (AMD EPYC).", "Together these used 15 vCPU-minutes."]}}